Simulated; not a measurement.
{"formula": "Cd3O2S", "space_group": "Cc", "property": "surface energy and band edges", "of": {"face": "(0 1 0)", "termination": "CdO, with S at 0.11 Å beneath it as cut"}, "method": {"name": "r²SCAN on a slab, with HSE06 for the band edges that are marked so", "program": "dft", "known_error": "In our tests on ten faces, ionisation energies were on average 0.4 eV off in HSE06 and 0.8 in r²SCAN, and up to 1.1 and 1.7 too low (MgO), and seven faces' affinities 0.3 and 0.4 eV off on average, and up to 0.9 and 1.2; the surface energy is untested."}, "notes": ["The cut breaks 5.0 Cd–O (2.21 Å) and 5.0 Cd–S (2.55 Å) bonds per nm², for the two new faces together.", "The slab is bare and stoichiometric. A learned potential (PET-OMat) chose its cut and starting positions, from which r²SCAN relaxed it, with its middle held. A reconstruction may have been missed.", "The remaining notes are on the crystal's structure and ground state.", "The gap of an oxide of Zn, Cd, In or tetravalent Sn in r²SCAN is often half the real one."], "structure": {"cell": {"a": 6.493, "b": 11.371, "c": 6.449, "beta": 108.76}, "sites": [["Cd", "4a", 0, 0.0804, 0], ["Cd", "4a", 0.0561, 0.2263, 0.5059], ["Cd", "4a", 0.0568, 0.3956, 0.0427], ["O", "4a", 0.4116, 0.2587, 0.6427], ["O", "4a", 0.4101, 0.4185, 0.1387], ["S", "4a", 0.4112, 0.0903, 0.1324]], "relaxed_in": "r²SCAN", "starting_structure": "a calculated one from the Alexandria database", "slab": {"atoms": 36, "thickness_A": 17.1, "surface_cell": {"a": 6.45, "b": 6.49, "gamma": 108.8}}}, "values": {"surface_energy_J_per_m2": 0.64, "ionisation_energy_eV": 6.17, "electron_affinity_eV": 5.75, "ionisation_energy_hse06_eV": 6.65, "electron_affinity_hse06_eV": 5.51, "gap_at_face_eV": 0.42, "tensile_surface_stress_averaged_over_directions_N_per_m": 0.0, "outer_atoms_move_out_from_slab_middle_A": {"O": -0.14, "Cd": -0.36}}, "ground_state": {"method": "r²SCAN", "program": "dft", "energy_above_hull_meV_per_atom": 88, "magnetic_order": "none"}, "run_times": {"this_property": ["The learned potential PET-OMat, first guess at the structure, which DFT may not use (12 atoms): 10 s on 4 vCPUs (AMD EPYC).", "The learned potential PET-OMat, screening and relaxations of candidate slabs, 4 runs (at most 128 atoms): from 78 s (1 face) to 8.4 min (14 faces) on 16 vCPUs (AMD EPYC), summing to 13 min.", "r²SCAN relaxation in a fixed cell, 6 runs (cell with vacuum): from 20 s (24 atoms, 16 k-points, 4 steps) to 2.7 min (108 atoms, 8 k-points, 4 steps) on 16 vCPUs (AMD EPYC), summing to 8.7 min.", "r²SCAN single point, 18 runs: from 17 s (12 atoms, 180 k-points) to 3.9 min (72 atoms, 42 k-points, cell with vacuum) on 16 vCPUs, summing to 25 min.", "r²SCAN single point, 4 runs: from 20 s (12 atoms, 162 k-points) to 31 s (12 atoms, 175 k-points) on 4 vCPUs (AMD EPYC), summing to 1.7 min.", "r²SCAN single point with band energies, 3 runs (cell with vacuum): from 62 s (36 atoms, 25 k-points, bands at 20 k-points) to 4.3 min (108 atoms, 10 k-points, bands at 11 k-points) on 16 vCPUs (AMD EPYC), summing to 9.2 min.", "r²SCAN single point with band energies, 2 runs (12 atoms, bands at 1 k-point): 14 s (80 k-points) and 17 s (100 k-points) on 4 vCPUs (AMD EPYC).", "HSE06 single point (12 atoms, 80 k-points): 22 s on 16 vCPUs (AMD EPYC).", "HSE06 single point, 3 runs (cell with vacuum): from 51 s (24 atoms, 9 k-points) to 4.0 min (72 atoms, 3 k-points) on 16 vCPUs (AMD EPYC), summing to 8.8 min.", "Together these used 17 vCPU-hours.", "These runs were for 5 cuts of its faces together."]}}